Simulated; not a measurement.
{"formula": "GdPSe2S2", "space_group": "P-1", "property": "orbital make-up of the electronic states", "method": {"name": "r²SCAN+rVV10, with Löwdin's projections of the states", "program": "our DFT code", "known_error": "In our tests on 61 crystals, our DFT code and VASP agreed within 0.05 eV on a centre and 1 point on a share nine times in ten, but another choice of orbitals often changes a share by 10 to 60% of itself, and typically moves a centre by 0.1 eV, or by 0.3 for an early metal's d and 0.7 for a metal's p."}, "notes": ["Our DFT code projects the states on free atoms' orbitals, made orthogonal by Löwdin's method, and our own script averages over energy, so counts and shares are approximate.", "A shell's centre is the mean energy of the middle 80% of its filled states, over all its element's atoms, and its marks are the means around their 10% and 90% points. Its count includes its share of the bonds, so a formally empty shell has one too.", "r²SCAN puts Gd's filled 4f states about 3 eV too high, and its empty ones too low.", "Energies are from the valence-band top, and states are counted down to −12 eV, or −17 for Gd 5d, P 3p, Se 4p and S 3p. A shell may have gaps between its marks, so its centre is a mean and needn't be a level. Weight in a distant band can pull a mark far out, and the centre too.", "The shares of the highest filled and the lowest empty state are means over any states that are degenerate with them. Those within 0.3 eV can differ, since a flatter band nearby can outweigh that state.", "The rest of the states lies in shells that aren't named, such as most elements' outer s, or in no orbital, as between the atoms. Most metals' empty p shells aren't projected on, so their neighbours' counts and shares take in part of that weight.", "The d shell of Gd is wide enough to take in part of the neighbours' states, so its weight in the filled states can be too high.", "These states are calculated without spin–orbit coupling, which would split Gd 4f and Se 4p.", "The remaining notes are on the crystal's structure and ground state.", "The gap in r²SCAN+rVV10 is typically 20 to 30% too narrow, by our tests.", "r²SCAN+rVV10 can choose the wrong magnetic order, or give one to a crystal that really has none."], "caution": "The crystal's structure or ground state is in some doubt; see the notes after the results.", "structure": {"cell": {"a": 6.568, "b": 6.722, "c": 6.89, "alpha": 86.52, "beta": 86.98, "gamma": 85.34}, "sites": [["Gd", "2i", 0.2074, 0.2112, 0.0677], ["P", "2i", 0.3025, 0.7617, 0.7925], ["Se", "2i", 0.1092, 0.5164, 0.742], ["Se", "2i", 0.3733, 0.7617, 0.1059], ["S", "2i", 0.1036, 0.0107, 0.7408], ["S", "2i", 0.4427, 0.247, 0.3804]], "relaxed_in": "r²SCAN+rVV10", "starting_structure": "a calculated one from the Open Quantum Materials Database"}, "values": {"filled_shells": {"Gd 5d": {"electrons_per_atom": 1.8, "centre_eV": null, "lower_mark_eV": null, "upper_mark_eV": -0.7}, "Gd 4f": {"electrons_per_atom": 7.1, "centre_eV": -4.52, "lower_mark_eV": -4.6, "upper_mark_eV": -4.4}, "P 3p": {"electrons_per_atom": 2.9, "centre_eV": null, "lower_mark_eV": null, "upper_mark_eV": -4.0}, "Se 4p": {"electrons_per_atom": 4.4, "centre_eV": -2.0, "lower_mark_eV": -5.2, "upper_mark_eV": -0.5}, "S 3p": {"electrons_per_atom": 4.5, "centre_eV": -2.35, "lower_mark_eV": -5.6, "upper_mark_eV": -0.6}}, "shares_within_0.3_eV_of_the_valence_band_top_percent": {"Se 4p": 52, "S 3p": 40, "Gd 5d": 3, "Gd 4f": 1, "P 3p": 1, "the rest": 3}, "shares_within_0.3_eV_of_the_conduction_band_bottom_percent": {"Gd 5d": 33, "Se 4p": 15, "Gd 4f": 13, "S 3p": 12, "P 3p": 2, "the rest": 25}, "shares_of_the_highest_filled_state_percent": {"Se 4p": 55, "S 3p": 38, "Gd 5d": 3, "Gd 4f": 1, "the rest": 3}, "shares_of_the_lowest_empty_state_percent": {"Gd 5d": 34, "Se 4p": 15, "S 3p": 14, "Gd 4f": 6, "P 3p": 1, "the rest": 29}}, "ground_state": {"method": "r²SCAN+rVV10", "program": "our DFT code", "energy_above_hull_meV_per_atom": 11, "magnetic_order": "antiferromagnetic", "kind_of_order_is_decided_in_this_method": false}, "notes_on_the_results": {"notes": ["Part of Gd 5d lies far down, among the s bands, which pull its lower mark down to −11.9 eV, and can pull its centre too, which comes out at −3.21 eV, so neither is given as a value.", "Part of P 3p lies far down, among the s bands, which pull its lower mark down to −12.8 eV, and can pull its centre too, which comes out at −7.02 eV, so neither is given as a value.", "The remaining notes are on the crystal's structure and ground state.", "The magnetic order is undecided, since the lowest states are too close to rank with confidence.", "The gap depends on the order: in r²SCAN+rVV10 and on the same k-points, another state, with a net moment of 7.0 μB per formula unit, has a gap that is 0.11 eV narrower."]}, "run_times": {"this_property": ["Our DFT code, r²SCAN+rVV10 single point with density of states (24 atoms, 36 k-points, 288-point k-mesh for the density of states, spin-polarised): 6.2 min on 16 vCPUs (AMD EPYC)."]}}